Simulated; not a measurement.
{"title": "Hydrogen abstraction by a radical, on α-cristobalite SiO₂(101) with 4.9 single silanols per nm²: first SiH₂(NEt₂)₂ binds at O–H and loses NEt₂ as HNEt₂; and in this step the radical OH takes a hydrogen from the grafted group's central atom", "sort": "hydrogen abstraction by a radical", "process": "Steps of this sort occur in a plasma's half-cycle of atomic layer deposition. These molecules and this surface are one of many combinations that were calculated for comparison, and need not be a working process.", "equation": "O–SiH₂(NEt₂)* + OH → O–SiH(NEt₂)* + H₂O", "notation": "A star marks what is bound to the surface. The atoms before a grafted atom count the surface's hydrogens that its ligands have taken, and it may be bonded to more. NEt₂ is diethylamido.", "surface": "α-cristobalite SiO₂(101) with 4.9 single silanols per nm², carrying the product of O–H* + SiH₂(NEt₂)₂ → O–SiH₂(NEt₂)* + HNEt₂. Its Si atom is bonded to one O of the face's own", "molecules": ["SiH₂(NEt₂)₂, bis(diethylamino)silane (BDEAS)", "OH, hydroxyl radical"], "series": [{"series": "on α-cristobalite SiO₂(101) with 4.9 single silanols per nm²: first SiH₂(NEt₂)₂ binds at O–H and loses NEt₂ as HNEt₂; and in this step the radical R takes a hydrogen from the grafted group's central atom", "what_changes": "the radical R", "here": "OH"}], "method": {"slab": "The slab was cut from the bulk crystal, with two sheets of tetrahedra. Its lowest layers are held at the bulk's places, and their cut bonds are capped with H. Its top was annealed with the learned potential PET-MAD-S 1.6, and r²SCAN+rVV10 then chose among several forms. The cell has r²SCAN+rVV10's own lattice constants. For this record DFT relaxed all but the 40 held atoms of the slab's 129 (Si₃₃C₄H₂₇NO₆₄), in a periodic cell of 12.86 by 12.86 Å at 99° (1.63 nm²) that is 25 Å high. Any DFT that went into making the slab beforehand, as for its lattice constants, was done in our DFT code, another plane-wave PAW code.", "dft": "Plane-wave PAW DFT in VASP 6.6.1, with a cutoff of 500 eV, the Γ point alone, Gaussian smearing of 0.01 eV and a dipole correction. Each gas is one molecule in a box, at the same cutoff. The PAW datasets are VASP's C_GW_new, H_GW, N_GW_new, O_GW_new and Si, whose projectors are applied in real space on slabs. Structures were converged on r²SCAN+rVV10's own forces, to 0.03 eV/Å unless a doubt says otherwise, by our optimiser, in which a learned potential only chooses the next point. Each energy is then a single point from a fresh start, with its total moment held at a whole number. Where a closed shell on a slab had orbitals that polarise easily, or a narrow gap, a start with opposed moments was tried too, and a triplet if that won, if the gap was narrow or, in r²SCAN+rVV10, if one atom had filled and empty levels close together. A molecule with a small gap was tried at other total moments. Other methods began from r²SCAN+rVV10's moments, and on a slab kept an open shell's total. The lowest state is given, and that search can miss a lower one. The values in HSE06-D3(BJ), rev-vdW-DF2 and RPBE are such single points on r²SCAN+rVV10's structures, and not those methods' own minima or saddles. RPBE has no dispersion term, so can put a state that dispersion binds, as it does a large adsorbed molecule, far too high. Short launches in RPBE start each run, seed its spins, and print the charges of r²SCAN+rVV10's orbitals, which they then hold still. Their energies and forces, of which VASP can warn, aren't used.", "search": "The radical was set down by rule at the 2 most open sites, and the path was sought in DFT from there, with no wider search. Another path, or another reaction altogether, may exist.", "clusters": "A value “on a cluster” is the slab's in HSE06-D3(BJ), plus the named method's less HSE06-D3(BJ)'s on H6NO2Si, which is cut from each structure around the reacting atoms, with H on its 3 cut bonds. A gas is its own cluster. Those runs are PySCF's, all-electron and scalar-relativistic (X2C), with density fitting and no counterpoise correction. The functionals are in x2c-TZVPPall with added diffuse functions, and the VV10 and rVV10 terms are evaluated on densities that were converged without them. CCSD(T) is on restricted Hartree–Fock orbitals in x2c-TZVPPall, with a frozen core, and without the empty natural orbitals that MP2 and HSE06 hardly fill. MP2 adds those orbitals and the step to x2c-QZVPPall with diffuse functions, without extrapolating. Whatever the cluster leaves out, such as most of a molecule's binding by dispersion, stays the hybrid's. As a test of the cut, the change from r²SCAN+rVV10 to HSE06-D3(BJ) in the reaction energy differs by 0.01 eV between cluster and slab, or 1% of that value. In six other cases, ωB97M-V's values on a cluster lay a mean 0.07 eV (6%) from its values on the whole slab in our DFT code, mostly binding more, and 0.19 eV (25%) for one adsorption.", "zero_point_terms": "They are harmonic, from the vibrations of 7 atoms at and around the reacting bonds, with all the others held. Each is for r²SCAN+rVV10's own states, and needn't suit a method whose value is between others. DFT's are from central differences of 0.03 Å, which soften the turning of an X–H, so that a free H₂'s or HF's reads up to about 200i cm⁻¹. "}, "known_errors": ["This sort of step hasn't been checked against measurements. Where 17 of our saddles' energies from the gas were set against experiments, mostly for small molecules on silicon and metals, r²SCAN+rVV10 was off by 0.38 eV on average (70% of their mean size), and too low in 16. On the same structures the error was 0.30 eV (55%) in rev-vdW-DF2, 0.28 eV (51%) in RPBE. These checks, and any counts of repeated searches, are from calculations in our DFT code, another code. On our DFT code's structures for 81 cases, VASP's barriers and energies differed from that code's by a mean 0.016 eV in r²SCAN+rVV10 (1.4% of their mean size), by 0.009 eV or less in HSE06-D3(BJ) and RPBE (under 1%), and by 0.031 eV in rev-vdW-DF2 (3%). In the 38 quickest of 64 cases that were repeated whole, r²SCAN+rVV10's values differed by a median 0.013 eV (1%). But three of those searches ended with another path or site, and had values up to fourfold, or 1.5 eV, apart.", "In our DFT code, a finer k-mesh moved barriers and reaction energies by under 0.01 eV on average (under 1%), and by 0.17 eV at most.", "Energies are electronic ones, extrapolated to no smearing, with no zero-point, thermal or entropy terms and no spin–orbit coupling. They hold for this slab and coverage, and the slab's size wasn't varied for this case."], "reacting_bonds": {"site_and_mechanism": "from a SiH₂ bonded to one N and one O", "bonds_to_form": ["O130–H113"], "bonds_to_break": ["Si112–H113"]}, "outcome": "No barrier was found along this path. DFT followed it downhill to the reacted state. It starts 0.08 eV below the reactants apart, with the gas's nearest atom 2.3 Å from one of the surface's. The path's largest rise is from the path's end to the products apart.", "values": [{"quantity": "barrier from the path's start to its end", "definition": "No saddle was found, in r²SCAN+rVV10. The other methods didn't test that.", "eV": {"r²SCAN+rVV10": 0.0}}, {"quantity": "largest rise", "definition": "Each method's own largest rise from one state to a later one, between the reactants and the products, among the states that it calculated. In r²SCAN+rVV10 it's from the path's end to the products apart.", "eV": {"r²SCAN+rVV10": 0.64, "CCSD(T) on a cluster": 0.57, "HSE06-D3(BJ)": 0.58, "rev-vdW-DF2": 0.57, "RPBE": 0.18, "ωB97M-V on a cluster": 0.57}, "agreement": "The slab's 3 methods with dispersion span 0.07 eV, or 11% of r²SCAN+rVV10's value.", "zero_point_term_to_add_eV": {"r²SCAN+rVV10": -0.12}}, {"quantity": "reaction energy", "definition": "The energy of the products apart less that of the reactants apart. It's negative where the step releases energy. The surface after was relaxed from this path's end, and may not be in its lowest form.", "eV": {"r²SCAN+rVV10": -1.21, "CCSD(T) on a cluster": -1.11, "HSE06-D3(BJ)": -1.23, "rev-vdW-DF2": -1.4, "RPBE": -1.31, "ωB97M-V on a cluster": -1.1}, "agreement": "The slab's 3 methods with dispersion agree on the sign, and span 0.19 eV, or 16% of r²SCAN+rVV10's value. RPBE, without dispersion, has the same sign as r²SCAN+rVV10.", "zero_point_term_to_add_eV": {"r²SCAN+rVV10": 0.09}}, {"quantity": "reaction energy before anything leaves", "definition": "The energy of the path's end less that of the reactants apart.", "eV": {"r²SCAN+rVV10": -1.85, "CCSD(T) on a cluster": -1.67, "HSE06-D3(BJ)": -1.81, "rev-vdW-DF2": -1.97, "RPBE": -1.49, "ωB97M-V on a cluster": -1.67}, "agreement": "The slab's 3 methods with dispersion agree on the sign, and span 0.16 eV, or 9% of r²SCAN+rVV10's value. RPBE, without dispersion, has the same sign as r²SCAN+rVV10.", "zero_point_term_to_add_eV": {"r²SCAN+rVV10": 0.21}}, {"quantity": "desorption energy of what leaves", "definition": "The energy of the products apart less that of the path's end. It includes the surface's relaxation afterwards, and no barrier to it was searched for.", "eV": {"r²SCAN+rVV10": 0.64, "CCSD(T) on a cluster": 0.57, "HSE06-D3(BJ)": 0.58, "rev-vdW-DF2": 0.57, "RPBE": 0.18, "ωB97M-V on a cluster": 0.57}, "agreement": "The slab's 3 methods with dispersion agree on the sign, and span 0.07 eV, or 11% of r²SCAN+rVV10's value. RPBE, without dispersion, has the same sign as r²SCAN+rVV10.", "zero_point_term_to_add_eV": {"r²SCAN+rVV10": -0.12}}], "notes": ["A separate search over sites and conformers found no product of this equation alone that lies more than 0.05 eV below this path's.", "HSE06-D3(BJ)'s exact exchange is on VASP's coarser grid (PRECFOCK = Fast). "], "states": {"about": "All of these are r²SCAN+rVV10's, unless a key names another method. An atom's number is its place in the cell, and a bonded neighbour is any atom within about 1.3 times the sum of the covalent radii, which at a saddle can be a mere contact. Energies count from the surface before the step, with any arriving gas far away. Stiff vibrations are the harmonic ones above 1300 cm⁻¹, of the atoms around the reacting bonds alone. An atom's moment is that within its Voronoi cell. A slab's gap and edges are those of the whole thin slab at its k-points, surface states and underside included, so they aren't the material's own. Where a molecule has no bound empty level, its LUMO is a state of its box. The dipole is the whole cell's, and is positive where its positive end is on top. Bader's charges are from VASP's smooth valence density, in basins that critic2 found, and in tests lay up to 0.23 e from those of our DFT code (about 6% of Si's, and 10% of H's). ", "in_order": [{"state": "the surface before the step", "is": "a minimum", "lengths_Å": {"Si112–H113": 1.48}, "stiff_vibrations_per_cm": [2220, 2230], "bonded_neighbours_Å": {"Si112": "H114 1.48, H113 1.48, O105 1.63, N117 1.75", "H113": "Si112 1.48"}, "bader_charges_e": {"Si112": 2.9, "H113": -0.65}, "gap_eV": {"r²SCAN+rVV10": 5.18, "HSE06-D3(BJ)": 6.03}, "band_edges_from_the_vacuum_eV": {"r²SCAN+rVV10": {"highest_filled": -6.23, "lowest_empty": -1.05}, "HSE06-D3(BJ)": {"highest_filled": -6.9, "lowest_empty": -0.88}}, "dipole_e_Å": 0.39}, {"state": "the arriving gas", "is": "a molecule of HO", "stiff_vibrations_per_cm": [3693], "bonded_neighbours_Å": {"O130": "H131 0.97"}, "bader_charges_e": {"O130": -0.61}, "moments_muB": {"molecule": 1.0, "O130": 0.95}, "homo_lumo_gap_eV": {"r²SCAN+rVV10": 2.33, "HSE06-D3(BJ)": 4.09}}, {"state": "the path's start", "is": "no minimum, but the point from which DFT's free relaxation began, as a rule placed it", "energy_eV": -0.08, "lengths_Å": {"O130–H113": 2.28, "Si112–H113": 1.5}}, {"state": "the path's end", "is": "a minimum", "energy_eV": -1.85, "lengths_Å": {"O130–H113": 0.97, "Si112–H113": 2.97}, "stiff_vibrations_per_cm": [1644, 2136, 3577, 3731], "bonded_neighbours_Å": {"Si112": "H114 1.49, O105 1.66, N117 1.75", "H113": "O130 0.97", "O130": "H113 0.97, H131 0.97"}, "bader_charges_e": {"Si112": 2.17, "H113": 0.67, "O130": -1.33}, "moments_muB": {"cell": 1.0, "Si112": 0.64, "N117": 0.11}, "gap_eV": {"r²SCAN+rVV10": 2.27, "HSE06-D3(BJ)": 2.88}, "dipole_e_Å": 0.29}, {"state": "the surface after the step", "is": "a minimum", "stiff_vibrations_per_cm": [2125], "bonded_neighbours_Å": {"Si112": "H114 1.50, O105 1.64, N117 1.75"}, "bader_charges_e": {"Si112": 2.18}, "moments_muB": {"cell": 1.0, "Si112": 0.65}, "gap_eV": {"r²SCAN+rVV10": 2.3, "HSE06-D3(BJ)": 2.9}, "band_edges_from_the_vacuum_eV": {"r²SCAN+rVV10": {"highest_filled": -4.86, "lowest_empty": -2.55}, "HSE06-D3(BJ)": {"highest_filled": -5.31, "lowest_empty": -2.41}}, "dipole_e_Å": 0.35}, {"state": "the leaving gas", "is": "a molecule of H₂O", "lengths_Å": {"O130–H113": 0.96}, "stiff_vibrations_per_cm": [1629, 3778, 3882], "bonded_neighbours_Å": {"H113": "O130 0.96", "O130": "H113 0.96, H131 0.96"}, "bader_charges_e": {"H113": 0.61, "O130": -1.23}, "homo_lumo_gap_eV": {"r²SCAN+rVV10": 7.2, "HSE06-D3(BJ)": 7.96}}]}, "structures": {"about": "Positions in Å of the reacting groups and the atoms that hold them, with the vacuum along +z. The slab is periodic in its plane, so two bonded atoms may be printed a cell apart. The minima and saddles are r²SCAN+rVV10's.", "the path's start": "O105 4.88 11.62 14.22; Si112 4.30 11.90 15.72; H113 5.36 11.53 16.70; H114 3.89 13.32 15.87; N117 2.85 10.95 15.95; O130 6.57 10.41 18.28; H131 7.01 11.06 18.85", "the path's end": "O105 4.88 11.69 14.29; Si112 4.08 12.19 15.65; H113 6.24 10.27 14.99; H114 3.46 13.53 15.40; N117 2.73 11.11 15.93; O130 6.38 9.40 15.40; H131 7.29 9.13 15.16"}, "run_times": ["search for the lowest product with the learned potential PET-MAD and D3(BJ), 2 runs (131 to 145 atoms): 382 to 1,107 s each on 16 vCPUs (AMD EPYC, Intel Xeon).", "first guesses at the step's saddles with the learned potential PET-MAD and D3(BJ) (145 atoms): 713 s on 16 vCPUs (AMD EPYC).", "relaxations with a learned potential, and not DFT (129 atoms): 60 s on one shared H100.", "checks of the proposed structures with the learned potential PET-MAD and D3(BJ) (145 atoms): 115 s on 8 vCPUs (AMD EPYC).", "single points of a molecule or a capped cluster in HSE06-D3(BJ), ωB97M-V, r²SCAN+rVV10, in a triple-zeta basis, in PySCF, 5 runs (2 to 10 atoms): 8 to 77 s each on 8 vCPUs (AMD EPYC, Intel Xeon).", "CCSD(T) of a molecule or a capped cluster in a triple-zeta basis, with MP2 in a quadruple-zeta one, in PySCF, 4 runs (2 to 8 atoms): 6 to 45 s each on 8 vCPUs (AMD EPYC, Intel Xeon).", "CCSD(T) of a molecule or a capped cluster in a triple-zeta basis, with MP2 in a quadruple-zeta one, in PySCF (10 atoms): 97 s on 16 vCPUs (Intel Xeon)."]}